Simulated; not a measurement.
{"film": "amorphous In–Zn oxide (In:Zn = 1:2)", "defect": "one added H", "method": "Plane-wave PAW DFT in VASP 6.6.1, with the potentials In_d, Ga_d_GW, Zn, O and H, at 450 eV, in a periodic amorphous cell of about 72 metal atoms, made self-consistent at the one k-point (¼, ¼, ¼). Each run begins with a rough one in PBEsol, which in a charged cell gives a BRMIX warning, as it starts from neutral atoms. Every run is a single point at a structure that r²SCAN relaxed in our DFT code, in a cell that a learned potential had quenched. A defect's structure is a minimum from a search about one site. It needn't be the lowest there, nor its charge the stable one. The cell has one defect for about 100 O, and a uniform background cancels any charge. Its O are matched to the perfect film's by the least movement, which also names any vacant site, and a distance from the defect is from the nearest of that site and its H. r²SCAN and LAK are meta-GGAs, and HSE06 is a screened hybrid. A shift is a core electron's binding energy, as XPS sees it, less its element's mean in the perfect cell. An initial-state shift has no hole, and is that of the depth of r²SCAN's 1s level, for the metals too. A shift with the hole comes from the cost in total energy of taking an electron from one atom's O 1s, In 3d, Ga 2p or Zn 2p shell and out of the cell, while the valence electrons relax, without spin, and the atoms and the other core electrons are held. That cost less the 1s level's depth is set against its mean over eight O, or two atoms of that metal, drawn at random from the perfect cell, and the difference is added to the initial-state shift. A defect's cell is aligned with the perfect one on the levels of the half of the atoms that lie furthest from the defect. The atoms described are any hydroxyl's O, the nearest metal to any H on metal and, where electrons are trapped, the nearby metal or pair of metals whose spheres gain most s electrons in r²SCAN. Beside an H, those must also match the metals that hold the electrons in our DFT code. If that leaves no O or no metal, the most changed one is added, which is that within 4 Å whose 1s level the defect moves most, up or down. In, Ga and Zn count as bonded to O within 2.65, 2.35 and 2.5 Å, and to H within 2.45, 2.2 and 2.25, and H to O within 1.3.", "film's_making": "The film is modelled by 7 cubic, periodic and stoichiometric cells of 156 atoms, with no surface and no hydrogen of their own. A learned potential cooled each from a melt, at 10 K/ps from 1,900 to 700 K, at no pressure. 1 more of this film's cells was dropped for beginning to crystallise. r²SCAN relaxed the cells to zero pressure, though a cube keeps a shear stress of about 1 GPa, and aged them: it put a vacancy (neutral, and +2) or a proton at each O, or a hydride beside each metal atom, relaxed, undid that and relaxed again, and kept any form that was over 0.04 eV lower with no O–O or metal–metal bond. A wider search can still find lower ones. A sputtered or ALD film isn't made so, and its structure may differ.", "known_errors": "An initial-state shift can have the wrong sign beside a defect: in our first 450 or so defects, r²SCAN's hole added 0.4 to 1.0 eV at a hydroxyl, and took 0.3 to 1.0 eV from a metal with trapped electrons, 0.2 ± 0.1 from a hydride's metal and 0.1 ± 0.2 from an O beside a vacancy. Beside a charged defect that was alone, with no free carriers, the shifts would be roughly 0.2 eV higher for each positive charge and lower for each negative one, which can be 100% of them, and that isn't added. The few drawn atoms leave the zero of the shifts with a hole unsure by about 0.04 eV, or 8% of a shift of 0.5 eV. In five defects' cells, a cutoff of 600 eV or four k-points moved r²SCAN's shifts by at most 0.01 eV, or 2% of their mean size. Between gases, such shifts were within about 5% of those of PySCF with all electrons, though each metal had only two or three gases. No larger cell was tried, and no second code has repeated a film.", "lab_check": "Against hydroxyls' measured O 1s shifts in eight crystalline hydroxides and oxyhydroxides, r²SCAN's were 14% (0.16 eV) off on average, mostly too small, which passes our bar of 25%. LAK's and HSE06's were 12% off. In amorphous InGaZnO₄, ZnGa₂O₄ and ZnAl₂O₄, seven separations of O 1s from a metal's line, less the same in that metal's own oxide, were 92% (0.23 eV) off in r²SCAN, which misses that bar, though the sources themselves scatter by 0.1 to 0.3 eV. The shifts of metal–metal bonds in GaSe and InSe had the right sign and were 33% too small, but are too few for a test. No shift at a vacancy or a hydride was checked.", "series": "XPS shifts: added H atoms in amorphous In–Zn oxide (In:Zn = 1:2)", "cell": {"name": "cell 4, site 88", "atoms_with_no_defect": "In24 Zn48 O84", "side_Å": 12.48, "film's_density_g/cm³": 6.17}, "charge": "−1", "hydrogen_is": "H on metal", "atoms_within_4_Å_of_the_defect_or_described_below,_by_their_numbers_in_this_cell,_xyz_in_Å": "H 156: 0.00 0.00 0.00; In 3: 0.21 1.44 1.25; In 6: -1.32 0.80 -1.33; O 113: -1.12 0.08 2.29; O 132: 0.54 0.98 -2.46; O 110: 2.08 1.79 0.21; O 128: -1.24 -1.10 -2.22; O 88: -1.24 2.52 0.05; Zn 61: 0.83 -1.04 -2.48; In 15: 0.22 -1.45 2.45; Zn 42: -1.27 -2.64 -1.06; O 80: 2.15 -1.76 1.46; O 119: -3.12 0.56 -0.24; O 114: 2.73 -0.80 -1.44; O 93: 1.45 0.29 2.93; Zn 39: 2.85 0.39 1.59; O 86: -1.33 -2.90 0.88; Zn 35: -2.87 0.08 1.68; O 108: 0.68 -2.84 -1.60; In 10: 2.59 1.24 -1.91; In 2: 2.33 -2.67 -0.38", "about_this_form": ["This form came from a search for H on metal, which usually isn't the lowest at this charge: in r²SCAN a hydroxyl beside a metal–metal bond is often lower."], "atoms": [{"line": "O 1s of atom 113", "is": "the most changed O within 4 Å", "neighbours_(and_how_many_O_each_metal_has)": "Zn at 1.86 Å (4 O), In at 2.04 Å (6 O), In at 2.17 Å (5 O)", "from_the_defect_Å": 2.55, "in_the_perfect_film": "Zn at 1.93 Å (4 O), In at 2.08 Å (6 O), In at 2.10 Å (5 O)", "moved_from_there_Å": 1.25, "initial-state_shift_in_r²SCAN_eV": -0.54, "of_which_the_change_from_the_perfect_film_eV": -0.87, "shift_with_the_hole_eV": {"r²SCAN": -0.53, "LAK": -0.56, "HSE06": -0.55}}, {"line": "In 3d of atom 3", "is": "the nearest metal to an H on metal", "neighbours": "O at 2.09, 2.17, 2.17, 2.17 and 2.39 Å; H at 1.92 Å; nearest metal Zn at 2.86 Å", "from_the_defect_Å": 1.92, "in_the_perfect_film": "O at 2.06, 2.09, 2.10, 2.10 and 2.29 Å; nearest metal Zn at 2.86 Å", "moved_from_there_Å": 0.21, "initial-state_shift_in_r²SCAN_eV": -0.16, "of_which_the_change_from_the_perfect_film_eV": -0.14, "shift_with_the_hole_eV": {"r²SCAN": -0.27, "LAK": -0.28, "HSE06": -0.33}}], "other_atoms_within_4_Å": {"columns": "the atom (and its neighbours), its distance from the defect in Å, its initial-state shift in r²SCAN, and the change in that from the perfect film, in eV", "rows": ["In 6 (5 O and 1 H, was 5 O) 2.04 -0.43 -0.06", "O 132 (In2Zn2) 2.70 -0.61 -0.15", "O 110 (In2Zn2) 2.75 -0.13 -0.25", "O 128 (InZn3) 2.77 -0.66 -0.14", "O 88 (In2Zn2, was In2Zn) 2.81 0.12 0.04", "Zn 61 (5 O) 2.81 -0.61 -0.05", "In 15 (6 O) 2.85 0.27 -0.20", "Zn 42 (4 O) 3.11 -0.15 0.05", "O 80 (In2Zn2) 3.14 -0.08 -0.13", "O 119 (InZn3) 3.18 -0.36 0.07", "O 114 (In2Zn2) 3.19 -0.54 -0.02", "O 93 (In2Zn3) 3.29 -0.28 -0.31", "Zn 39 (5 O) 3.29 -0.11 -0.09", "O 86 (In3Zn) 3.31 0.35 0.05", "Zn 35 (4 O) 3.32 -0.34 -0.41", "O 108 (InZn3) 3.33 -0.24 -0.06", "In 10 (6 O) 3.45 -0.20 -0.01", "In 2 (5 O) 3.57 -0.24 -0.05"]}, "initial-state_shifts_in_r²SCAN_of_the_cell's_84_O": {"mean_change_from_the_perfect_film_of_the_11_within_4_Å_eV": -0.16, "greatest_eV": {"here": 0.53, "at_the_same_sites_in_the_perfect_film": 0.56}, "number_over_+0.8_eV": {"here": 0, "at_the_same_sites_in_the_perfect_film": 0}}, "rough_addition_to_the_shifts_beside_the_defect_if_it_were_alone,_with_no_background_or_free_carriers,_as_a_point_charge_in_the_film's_calculated_static_permittivity_eV": -0.19, "mean_seconds_for_one_hole_on_16_vCPUs,_with_the_last_two_starting_from_r²SCAN's_orbitals": {"the start in PBEsol": 161, "r²SCAN": 284, "LAK": 336, "HSE06": 1462}, "run_times": ["r²SCAN ground state, with core levels and field gradients, in VASP, 2 runs (156 to 157 atoms): 675 to 871 s each on 16 vCPUs (AMD EPYC).", "single points with a core hole in r²SCAN, then LAK, then HSE06, in VASP, 2 runs (157 atoms): 2,038 to 2,455 s each on 16 vCPUs (Intel Xeon).", "LAK ground state, with core levels and field gradients, in VASP (157 atoms): 593 s on 16 vCPUs (Intel Xeon).", "HSE06 ground state, with core levels and field gradients, in VASP (157 atoms): 1,694 s on 16 vCPUs (Intel Xeon)."]}